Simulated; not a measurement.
{"subject": "β-Ga₂O₃ with I on 2.78% of the O sites (1.6×10²¹ cm⁻³)", "series": ["Dopants on 2.78% of the O sites of β-Ga₂O₃ (1.6×10²¹ cm⁻³)", "I on O in β-Ga₂O₃"], "host": {"name": "β-Ga₂O₃", "space_group": "C2/m", "conventional_vectors_ang": {"a": [12.256, 0.0, 0.005], "b": [0.0, 3.04, 0.0], "c": [-1.389, 0.0, 5.641]}, "about": "Its lattice was relaxed beforehand in our DFT code, with r²SCAN.", "conduction_edge_at": "Γ", "valence_edge_at": "a point 0.70 Å⁻¹ from Γ"}, "cell": {"about": "One neutral dopant in a periodic cell with the undoped lattice, so the dopants form an ordered array, all of them substitutional, with no pairs, clusters or compensating defects. It doesn't show whether so much can be dissolved, or how much of it would be active in a real sample. In particular, one neutral dopant can't form a negative DX centre by taking another's electron.", "formula": "Ga24O35I", "nearest_dopants_apart_ang": 8.7, "vectors_ang": [[4.74, 4.56, 5.643], [-4.74, 4.56, -5.643], [-7.517, 4.56, 5.638]]}, "structure": {"method": "r²SCAN in VASP 6.6.1 (our patched build), on a k-mesh of 3×3×3, through Γ, with our own optimiser. PBEsol first relaxed 8 starts with no symmetry in a cell of 60 atoms: the dopant on each of the 3 distinct sites, and on the best one or two, with its neighbours moved out or in, with a bond broken in either of two ways, and shaken. r²SCAN then relaxed the lowest few there, each with the symmetry that it nearly had, and the best once more with no symmetry and a bond stretched. A form with less symmetry is taken only if it's lower by about 0.03 eV. In r²SCAN, a dopant whose valence differs from the replaced atom's began with a moment, and unless one is given lost it, or was lower without it. A hybrid's own relaxation, which wasn't run, might trap a carrier that this leaves free.", "site": "O 4i, beside 3 Ga (1 of them tetrahedral)", "point_group": "m", "keeps_the_site's_symmetry": true, "dopant's_move_ang": 0.55, "bonds_ang": ["Ga 2.527", "Ga 2.527", "Ga 2.725"], "the_replaced_atom's_bonds_ang": ["Ga 1.836", "Ga 1.945", "Ga 1.945"], "atoms_near_the_dopant_ang": ["I 0.000 0.000 0.000", "Ga -0.785 1.659 1.736", "Ga -0.785 -1.659 1.736", "Ga -1.270 0.000 -2.412", "O 2.228 1.574 -0.828", "O 2.228 -1.574 -0.828", "O 0.541 0.000 -2.836", "O -1.911 1.566 -1.678", "O -1.911 -1.566 -1.678", "O 1.164 1.560 2.327", "O 1.164 -1.560 2.327", "O -0.883 0.000 2.942", "Ga 2.516 1.557 1.009", "Ga 2.516 -1.557 1.009", "Ga 2.418 0.000 -1.991", "O -0.331 3.083 0.452", "O -0.331 -3.083 0.452", "O -2.632 -1.537 1.239", "O -2.632 1.537 1.239", "Ga -0.820 3.024 -1.333", "Ga -0.820 -3.024 -1.333", "O 3.472 0.000 1.294", "Ga -3.612 0.000 0.952", "Ga 1.027 0.000 3.670", "O 0.483 2.996 -2.679", "O 0.483 -2.996 -2.679"]}, "lattice_strain": {"method": "r²SCAN in VASP 6.6.1 (our patched build): the doped cell's stress, less the undoped cell's and corrected for the plane waves' cutoff and the forces left on its atoms, over the host's stiffness. This is the strain that would free the cell, to first order, averaged over the dopant's orientations. It includes the free carriers' own effect. The bands below are at the undoped lattice, and the gap's further change is the undoped host's under this strain, in r²SCAN.", "known_error": "Against measured lattices, for 17 dopants in Si, Ge, diamond, GaAs, GaSb and two oxides, the median error in the strain over the dopants' density was 0.25 Å³, or 9%, with every sign right, which passed our check. In those oxides, Nb's in SrTiO₃ was 1% too large, and Sn's in In₂O₃ 37% too small. It has no layered host.", "mean_linear_strain_percent": 1.279, "by_axis_percent": {"along a": 1.105, "along b": 0.909, "normal to a and b": 1.823}, "linear_strain_over_the_dopants'_density_ang3": 8.07, "gap's_further_change_eV": -0.312}, "bands": {"method": "Each method is a self-consistent run in VASP 6.6.1 (our patched build) on the structure above, with a Gaussian smearing of 0.08 eV and no spin–orbit coupling. Our own script unfolds its orbitals by projecting them on the host's Bloch states. A doped cell's band edge is where most of the weight of the host's edge state has gone, so the dopant's own states may lie in the gap beyond it. Where the dopant splits degenerate states, an edge or valley is the mean of those that fold onto one k-point of the cell. Changes are from the same cell with no dopant, and an edge's own shift is against the mean potential at the cores of the host's atoms beyond the dopant's neighbours. A share on an atom is that of the weight within all the atoms' spheres. Carriers count as free where over half of their orbital (or 35%, if that gives a whole number of them) lies on the host's few states nearest the edge, or nearly all on its nearest dozen, and the edge itself holds some. Two filled orbitals that share one such state evenly count as one. The plane waves reach 430 eV, with the PAW files Ga_d_GW, I_GW and O_GW. The undoped host's Fermi surface for that many carriers comes from fine k-meshes of its primitive cell, in the same method, at 0 K, and gives the rigid bands' values. The unfolded band's shift and slope at one pair of k-points then give the values with the dopant, and those with the same carriers in a uniform background in its place. Those points lie away from the array's Bragg planes, on HSE06's surface for the nearest of 0.5, 1, 2 or 3 carriers in the cell. An ordered array also slows an orbital just by mixing in the host's states that it folds nearby, as a random alloy wouldn't. So the slope is divided by that which the same mixture of up to 14 of the nearest would have in the rigid bands. The Fermi level and the edges keep the array's repulsion between those states, except among nearly level ones, whose mean is taken. The optical mass is ne²/ε₀ωp², with ωp unscreened, so a measured plasma edge lies lower by about √ε∞. It has no enhancement by phonons. None of these functionals has the carriers' dynamical screening, which narrows a real doped crystal's gap, and only the hybrid has part of their exchange. The absorption edge is the lowest vertical transition that the carriers don't block, whether or not it's allowed, with no excitons or band tails. The band that holds no carriers is taken to shift as its edge does. The array folds host states near the conduction edge onto each other, and the dopant's self-consistent potential mixes them. The scattering potential is the root-mean-square matrix element between those that first become nearly level, about 1.21 eV from the edge and 0.67 Å⁻¹ apart, times the cell's volume. Where a second band is nearly level at the same wavevector, the mean includes the element with it too, which may be zero by symmetry. In the Born approximation the rate of scattering between them goes as its square. It isn't a mobility, and says nothing of scattering between other states. It's left out where the dopant mixes them strongly with further levels. Levels are from the doped cell's valence edge, and their ranges are over the k-points that were run. The dopant's own are the states with over a quarter of their weight on it, within the energies that were looked at. For these levels, an edge that isn't well defined is taken as the undoped cell's, aligned by the potential at the cores, or, in a cell with no free carriers or partly filled band, as its lowest empty level, if that is higher.", "known_error": "The masses missed our check against measured plasma energies: for 10 pairs of host and dopant, HSE06's median error was 32%, and the meta-GGAs' 19 to 34%. In HSE06, Mo in In₂O₃ got no mass, and counts as a miss. P in Ge was within 1%, Sn in In₂O₃ about 10% too light, C in GaAs 45% too heavy, and Nb in SrTiO₃ 65% too light. Two labs' masses for Al in ZnO themselves differ by a factor of 1.8. The rise of the absorption edge, or of the Fermi level over the valence edge, missed our check: for 10 donors in oxides and GaN, HSE06's was always above the measured one, by a median of 0.24 eV, or 82%, and the meta-GGAs' by 0.23 to 0.29 eV. It had the right order in 39 of the 41 pairs of one lab's samples that differ by over 0.05 eV. The gap's narrowing by carriers missed our check: for Si in β-Ga₂O₃ and Zn in GaAs, HSE06 gave only about 12% of that inferred from measurements, and the meta-GGAs about 5%. In our tests on F in ZnO and Al in Si, a cutoff of 620 eV with finer grids moved the meta-GGAs' change of gap, Fermi level and mass by at most 1%. For Al in 54 atoms of Si, a finer k-mesh moved HSE06's by 3%, 1% and under 1%. The array's shape matters. For 147 dopants in two shapes of cell, scaled to one concentration, r²SCAN's change of gap differed by a median of 0.012 eV (28% of it), and for one in ten by over 0.04 eV, or more than its own size. Between two shapes of cell, for 120 donors and acceptors in r²SCAN, the dopant's effect on the Fermi level differed by a median of 0.006 eV (2% of its depth), and for one in ten by over 0.04 eV (9%). Its effect on the mass differed by under 4% of the mass for nine in ten.", "HSE06, a screened hybrid": {"k_mesh": "2×2×2, shifted off Γ", "spin": "It was run without spin.", "outcome": "Each dopant gives 1 free electron to the host's conduction band, or 1.6×10²¹ cm⁻³.", "undoped_gap_eV": 4.149, "gap_change_eV": -0.004, "conduction_edge": {"shift_eV": -0.128, "weight_kept_percent": 92, "on_the_dopant_percent": 1.6}, "valence_edge": {"shift_eV": -0.123, "weight_kept_percent": 73, "on_the_dopant_percent": 1.5, "split_between": [{"shift_eV": -0.146, "weight_percent": 53}, {"shift_eV": -0.05, "weight_percent": 18}, {"shift_eV": 1.068, "weight_percent": 13}]}, "free_electrons": {"with_the_dopant": {"fermi_level_above_the_conduction_edge_eV": 1.441, "fermi_level_above_the_valence_edge_eV": 5.586, "absorption_edge's_rise_eV": 1.451, "optical_mass_in_electron_masses": 0.447, "unscreened_plasma_energy_eV": 2.21}, "undoped_in_a_uniform_background": {"gap_change_eV": -0.168, "fermi_level_above_the_conduction_edge_eV": 1.434, "absorption_edge's_rise_eV": 1.28, "optical_mass_in_electron_masses": 0.449, "unscreened_plasma_energy_eV": 2.21}, "undoped_with_rigid_bands": {"fermi_level_above_the_conduction_edge_eV": 1.371, "absorption_edge's_rise_eV": 1.385, "optical_mass_in_electron_masses": 0.465, "optical_mass_by_axis": {"along a": 0.481, "along b": 0.46, "normal to a and b": 0.456}, "unscreened_plasma_energy_eV": 2.17, "states_at_the_fermi_level_per_eV_cm3": 2.2e+21}}, "band_at_the_fermi_surface": {"slope_over_the_undoped_band's": 1.04, "with_only_the_seven_nearest_put_down_to_the_array": 1.03, "with_the_array's_own_slowing": 1.01, "weight_kept_percent": 88, "on_the_dopant_percent": 1.9, "mostly_in_its_shell": "p", "on_the_replaced_atom_when_undoped_percent": 1.5}, "scattering_potential_for_electrons_eV_ang3": 91.0, "impurity_bands_in_the_gap": [{"range_at_its_few_k_points_eV": [0.62, 1.03], "on_the_dopant_percent": 40, "on_its_neighbours_percent": 6, "can_hold_electrons": 4}, {"range_at_its_few_k_points_eV": [1.07, 1.25], "on_the_dopant_percent": 48, "on_its_neighbours_percent": 1, "can_hold_electrons": 2}], "dopant's_own_levels": [{"shell": "p", "range_at_its_few_k_points_eV": [0.62, 1.14], "on_the_dopant_percent": 43}], "energies_looked_at_eV": [-1.0, 7.6], "notes": ["The dopant's effect on the Fermi level's depth is uncertain, as another method's note shows.", "Its k-mesh is too coarse to give a wide band's mean level or filling, and may part one such band into several entries."]}, "r²SCAN, a meta-GGA": {"k_mesh": "4×4×4, shifted off Γ", "spin": "It was run without spin.", "outcome": "Each dopant gives 1 free electron to the host's conduction band, or 1.6×10²¹ cm⁻³.", "undoped_gap_eV": 2.964, "conduction_edge": {"shift_eV": 0.032, "weight_kept_percent": 92, "on_the_dopant_percent": 1.5}, "valence_edge": {"note": "It isn't well defined, since the dopant spreads its weight over levels that lie well apart.", "split_between": [{"shift_eV": -0.15, "weight_percent": 56}, {"shift_eV": -0.038, "weight_percent": 11}, {"shift_eV": 0.789, "weight_percent": 18}]}, "free_electrons": {"with_the_dopant": {"fermi_level_above_the_conduction_edge_eV": 1.366, "optical_mass_in_electron_masses": 0.482, "unscreened_plasma_energy_eV": 2.13}, "undoped_in_a_uniform_background": {"gap_change_eV": -0.02, "fermi_level_above_the_conduction_edge_eV": 1.364, "absorption_edge's_rise_eV": 1.349, "optical_mass_in_electron_masses": 0.483, "unscreened_plasma_energy_eV": 2.13}, "undoped_with_rigid_bands": {"fermi_level_above_the_conduction_edge_eV": 1.358, "absorption_edge's_rise_eV": 1.363, "optical_mass_in_electron_masses": 0.484, "optical_mass_by_axis": {"along a": 0.501, "along b": 0.479, "normal to a and b": 0.474}, "unscreened_plasma_energy_eV": 2.13, "states_at_the_fermi_level_per_eV_cm3": 2.3e+21}, "rigid_bands'_change_with_spin_orbit_coupling": {"fermi_level's_depth_eV": 0.0, "optical_mass_percent": 0}}, "band_at_the_fermi_surface": {"slope_over_the_undoped_band's": 1.01, "with_only_the_seven_nearest_put_down_to_the_array": 0.99, "with_the_array's_own_slowing": 0.97, "weight_kept_percent": 88, "on_the_dopant_percent": 1.9, "mostly_in_its_shell": "p", "on_the_replaced_atom_when_undoped_percent": 1.5}, "scattering_potential_for_electrons_eV_ang3": 78.0, "impurity_bands_in_the_gap": [{"mean_eV": 0.38, "range_eV": [0.13, 0.63], "filled_percent": 100, "on_the_dopant_percent": 34, "on_its_neighbours_percent": 5, "can_hold_electrons": 4}, {"mean_eV": 0.73, "range_eV": [0.62, 0.84], "filled_percent": 100, "on_the_dopant_percent": 42, "on_its_neighbours_percent": 1, "can_hold_electrons": 2}], "dopant's_own_levels": [{"shell": "p", "lies": "in the gap", "mean_eV": 0.52, "range_eV": [0.13, 0.81], "filled_percent": 100, "on_the_dopant_percent": 37}], "energies_looked_at_eV": [-1.2, 6.5], "notes": ["The dopant's effect on the Fermi level's depth is uncertain. Against the uniform background it's +0.00 eV by the sampled k-points, but -0.03 eV by the two cells' own k-meshes, of a depth of 1.37 eV."]}, "TASK, a meta-GGA made for band gaps": {"k_mesh": "4×4×4, shifted off Γ", "spin": "It was run without spin.", "outcome": "Each dopant gives 1 free electron to the host's conduction band, or 1.6×10²¹ cm⁻³.", "undoped_gap_eV": 4.058, "conduction_edge": {"shift_eV": -0.031, "weight_kept_percent": 92, "on_the_dopant_percent": 1.4}, "valence_edge": {"note": "It isn't well defined, since the dopant spreads its weight over levels that lie well apart.", "split_between": [{"shift_eV": -0.157, "weight_percent": 53}, {"shift_eV": -0.047, "weight_percent": 14}, {"shift_eV": 0.869, "weight_percent": 17}]}, "free_electrons": {"with_the_dopant": {"fermi_level_above_the_conduction_edge_eV": 1.286, "optical_mass_in_electron_masses": 0.49, "unscreened_plasma_energy_eV": 2.11}, "undoped_in_a_uniform_background": {"gap_change_eV": -0.056, "fermi_level_above_the_conduction_edge_eV": 1.288, "absorption_edge's_rise_eV": 1.239, "optical_mass_in_electron_masses": 0.489, "unscreened_plasma_energy_eV": 2.11}, "undoped_with_rigid_bands": {"fermi_level_above_the_conduction_edge_eV": 1.279, "absorption_edge's_rise_eV": 1.285, "optical_mass_in_electron_masses": 0.492, "optical_mass_by_axis": {"along a": 0.517, "along b": 0.482, "normal to a and b": 0.479}, "unscreened_plasma_energy_eV": 2.11, "states_at_the_fermi_level_per_eV_cm3": 2.4e+21}}, "band_at_the_fermi_surface": {"slope_over_the_undoped_band's": 1.0, "with_only_the_seven_nearest_put_down_to_the_array": 0.99, "with_the_array's_own_slowing": 0.96, "weight_kept_percent": 87, "on_the_dopant_percent": 1.6, "mostly_in_its_shell": "p", "on_the_replaced_atom_when_undoped_percent": 1.4}, "scattering_potential_for_electrons_eV_ang3": 94.0, "impurity_bands_in_the_gap": [{"mean_eV": 0.45, "range_eV": [0.2, 0.7], "filled_percent": 100, "on_the_dopant_percent": 35, "on_its_neighbours_percent": 5, "can_hold_electrons": 4}, {"mean_eV": 0.81, "range_eV": [0.71, 0.92], "filled_percent": 100, "on_the_dopant_percent": 42, "on_its_neighbours_percent": 1, "can_hold_electrons": 2}], "dopant's_own_levels": [{"shell": "p", "lies": "in the gap", "mean_eV": 0.59, "range_eV": [0.2, 0.89], "filled_percent": 100, "on_the_dopant_percent": 38}], "energies_looked_at_eV": [-1.2, 7.5], "notes": ["The dopant's effect on the Fermi level's depth is uncertain. Against the uniform background it's -0.00 eV by the sampled k-points, but -0.04 eV by the two cells' own k-meshes, of a depth of 1.29 eV."]}, "LAK, a meta-GGA made for gaps and bonding": {"k_mesh": "4×4×4, shifted off Γ", "spin": "It was run without spin.", "outcome": "Each dopant gives 1 free electron to the host's conduction band, or 1.6×10²¹ cm⁻³.", "undoped_gap_eV": 3.243, "conduction_edge": {"shift_eV": 0.049, "weight_kept_percent": 92, "on_the_dopant_percent": 1.5}, "valence_edge": {"note": "It isn't well defined, since the dopant spreads its weight over levels that lie well apart.", "split_between": [{"shift_eV": -0.149, "weight_percent": 56}, {"shift_eV": -0.039, "weight_percent": 11}, {"shift_eV": 0.792, "weight_percent": 18}]}, "free_electrons": {"with_the_dopant": {"fermi_level_above_the_conduction_edge_eV": 1.341, "optical_mass_in_electron_masses": 0.481, "unscreened_plasma_energy_eV": 2.13}, "undoped_in_a_uniform_background": {"gap_change_eV": -0.009, "fermi_level_above_the_conduction_edge_eV": 1.343, "absorption_edge's_rise_eV": 1.338, "optical_mass_in_electron_masses": 0.482, "unscreened_plasma_energy_eV": 2.13}, "undoped_with_rigid_bands": {"fermi_level_above_the_conduction_edge_eV": 1.339, "absorption_edge's_rise_eV": 1.343, "optical_mass_in_electron_masses": 0.483, "optical_mass_by_axis": {"along a": 0.498, "along b": 0.477, "normal to a and b": 0.475}, "unscreened_plasma_energy_eV": 2.13, "states_at_the_fermi_level_per_eV_cm3": 2.3e+21}}, "band_at_the_fermi_surface": {"slope_over_the_undoped_band's": 1.0, "with_only_the_seven_nearest_put_down_to_the_array": 0.99, "with_the_array's_own_slowing": 0.97, "weight_kept_percent": 88, "on_the_dopant_percent": 1.8, "mostly_in_its_shell": "p", "on_the_replaced_atom_when_undoped_percent": 1.4}, "scattering_potential_for_electrons_eV_ang3": 78.0, "impurity_bands_in_the_gap": [{"mean_eV": 0.5, "range_eV": [0.14, 0.84], "filled_percent": 100, "on_the_dopant_percent": 37, "on_its_neighbours_percent": 4, "can_hold_electrons": 6}], "dopant's_own_levels": [{"shell": "p", "lies": "in the gap", "mean_eV": 0.52, "range_eV": [0.14, 0.81], "filled_percent": 100, "on_the_dopant_percent": 37}], "energies_looked_at_eV": [-1.2, 6.8], "notes": ["The dopant's effect on the Fermi level's depth is uncertain. Against the uniform background it's -0.00 eV by the sampled k-points, but -0.04 eV by the two cells' own k-meshes, of a depth of 1.34 eV."]}, "agreement": "The methods agree on the number of free carriers. Against the rigid bands', the optical mass changes by no more than 8% in HSE06, r²SCAN, TASK and LAK."}, "run_times": ["PBEsol relaxation of a doped cell in VASP, 8 runs (60 atoms): 271 to 610 s each on 8 vCPUs (AMD EPYC).", "r²SCAN relaxation of a doped cell in VASP, 2 runs (60 atoms): 2,003 to 6,081 s each on 32 vCPUs (AMD EPYC, Intel Xeon).", "r²SCAN bands of the doped cell in VASP (60 atoms): 970 s on 32 vCPUs (AMD EPYC).", "r²SCAN stress of the doped cell in VASP (60 atoms): 1,152 s on 32 vCPUs (AMD EPYC).", "r²SCAN stress of the undoped cell in VASP (60 atoms): 1,383 s on 32 vCPUs (AMD EPYC).", "r²SCAN bands of the undoped cell in VASP (60 atoms): 1,016 s on 32 vCPUs (AMD EPYC).", "r²SCAN bands of the undoped cell with carriers in a uniform background in VASP (60 atoms): 977 s on 32 vCPUs (AMD EPYC).", "TASK bands of the doped cell in VASP (60 atoms): 1,251 s on 32 vCPUs (AMD EPYC).", "TASK bands of the undoped cell in VASP (60 atoms): 1,125 s on 32 vCPUs (AMD EPYC).", "TASK bands of the undoped cell with carriers in a uniform background in VASP (60 atoms): 1,219 s on 32 vCPUs (AMD EPYC).", "LAK bands of the doped cell in VASP (60 atoms): 674 s on 32 vCPUs (AMD EPYC).", "LAK bands of the undoped cell in VASP (60 atoms): 1,066 s on 32 vCPUs (AMD EPYC).", "LAK bands of the undoped cell with carriers in a uniform background in VASP (60 atoms): 784 s on 32 vCPUs (AMD EPYC).", "HSE06 bands of the doped cell in VASP (60 atoms): 4,262 s on 32 vCPUs (AMD EPYC).", "HSE06 bands of the undoped cell in VASP (60 atoms): 4,177 s on 32 vCPUs (AMD EPYC).", "HSE06 bands of the undoped cell with carriers in a uniform background in VASP (60 atoms): 4,027 s on 32 vCPUs (AMD EPYC)."]}